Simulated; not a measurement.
{"material": "amorphous La₀.₅Y₀.₅O₀.₉₁N₀.₃₉ on GaN", "family": "amorphous insulators on GaN and silicon carbide", "design": {"channel": "GaN", "host": "La", "guest": "Y", "share": 0.5, "nitrogen": 0.3}, "what": "one periodic stack of amorphous La₀.₅Y₀.₅O₀.₉₁N₀.₃₉ and GaN(0001), with two interfaces", "formula": "Ga120La22Y22H18N140O45", "method": "Quenched from the melt with the learned potential PET-MAD, and partly relaxed in r²SCAN with the channel's inner planes held. The barriers use this stack's line-up, HSE06 edges for the channel, and dielectric-dependent PBE0 edges for the vibrating glass. The channel is two mirrored halves, whose backs are capped with hydrogen and face each other across a gap.", "check_against_measurements": {"summary": "Barriers for holes were compared with 18 photoemission values from three groups, mostly of simple oxides on GaN. A change of insulator within one group's values was 0.63 eV off, against 1.03 eV for predicting no change, but among the metal oxides alone it was hardly better than predicting no change. Barriers for electrons failed the same check (1.6 eV off, no better than no change), and oxynitrides, the interface's own dipole and the other properties are unchecked.", "properties": {"barrier for holes": {"bar": "missed, with an error in a change of 0.63 eV, where 0.5 was allowed and predicting no change gives 1.03", "least_change_taken_as_resolved": "0.65 eV"}}, "failed": {"barrier for electrons": "an error in a change of 1.63 eV, against a bar of 0.50 and 1.60 for predicting no change"}}, "known_limit": "Against 12 measured cases on GaN and SiC, ten of this method's conduction edges were within about 0.8 eV, as often high as low. MgO's was about 3 eV too low, and that of an oxide of Al and Ti 1.5 eV too high. So a change in the barrier for electrons between insulators was no better than predicting none.", "caveats": ["By our own rule, a cell is partly crystallised if its cations' strongest Bragg peak is over half a perfect crystal's. Glassy ones have 0.15 to 0.4 of it, and some lie between.", "The hybrid's gaps of these glasses can miss those of real films by about 2 eV either way. Silica's is 9.9 eV against a measured 8.9 (Afanas'ev and Stesmans, 2000), and MgO's barriers on GaN are 2.3 eV for holes and 0.1 for electrons, against a measured 1.2 and 2.8 (Supardan and colleagues, 2019)."], "against_photoemission": "This very pair wasn't compared. In the check's La₂O₃ on GaN, the barrier for holes is 0.97 eV below one group's measured value. Nitrogen moves the valence edge, and this design may miss by another amount.", "quench_ps": 13.8, "partly_crystallised": false, "strongest_bragg_peak_of_the_cations": 0.259, "barriers_ev": {"electrons": 0.162, "holes": -0.159}, "r2scan_gap_at_one_k_point_ev": 0.047, "largest_force_left_ev_angstrom": 0.06, "structure_from_learned_potential": {"lattice_angstrom": [[9.567, 5.524, 0.0], [-9.567, 5.524, 0.0], [0.0, 0.0, 49.185]], "sites_fractional": [["Ga", 0.0001, 0.5022, 0.5641], ["Ga", 0.1675, 0.8357, 0.5725], ["Ga", 0.0025, 0.0032, 0.5715], ["Ga", 0.1735, 0.3645, 0.5671], ["Ga", 0.3191, 0.6539, 0.5692], ["Ga", 0.3315, 0.1749, 0.5708], ["Ga", 0.5007, 0.5004, 0.5702], ["Ga", 0.647, 0.8243, 0.5675], ["Ga", 0.5019, 0.0052, 0.5728], ["Ga", 0.6746, 0.3393, 0.5702], ["Ga", 0.8355, 0.6785, 0.5753], ["Ga", 0.8366, 0.1617, 0.5707], ["N", 0.1643, 0.6719, 0.5562], ["N", 0.3324, 0.0051, 0.5595], ["N", 0.1638, 0.1806, 0.5588], ["N", 0.3455, 0.5081, 0.5537], ["N", 0.4831, 0.8325, 0.5569], ["N", 0.5041, 0.3347, 0.558], ["N", 0.6676, 0.6665, 0.5577], ["N", 0.8278, 0.9913, 0.5582], ["N", 0.6714, 0.1687, 0.5583], ["N", 0.8366, 0.5119, 0.5577], ["N", 0.0033, 0.838, 0.5587], ["N", 0.9941, 0.3325, 0.5557], ["Ga", 0.168, 0.6693, 0.5165], ["Ga", 0.3334, 0.0002, 0.5187], ["Ga", 0.1661, 0.1677, 0.5181], ["Ga", 0.3359, 0.5014, 0.5155], ["Ga", 0.4974, 0.8338, 0.5173], ["Ga", 0.5003, 0.3335, 0.5179], ["Ga", 0.6674, 0.666, 0.5179], ["Ga", 0.8332, 0.9987, 0.5178], ["Ga", 0.6669, 0.1664, 0.5182], ["Ga", 0.8322, 0.5022, 0.5174], ["Ga", 1.0, 0.833, 0.5186], ["Ga", 0.9985, 0.3316, 0.516], ["N", 0.0, 0.5, 0.5046], ["N", 0.1667, 0.8333, 0.5046], ["N", 0.0, 0.0, 0.5046], ["N", 0.1667, 0.3333, 0.5046], ["N", 0.3333, 0.6667, 0.5046], ["N", 0.3333, 0.1667, 0.5046], ["N", 0.5, 0.5, 0.5046], ["N", 0.6667, 0.8333, 0.5046], ["N", 0.5, 0.0, 0.5046], ["N", 0.6667, 0.3333, 0.5046], ["N", 0.8333, 0.6667, 0.5046], ["N", 0.8333, 0.1667, 0.5046], ["Ga", 0.0, 0.5, 0.4648], ["Ga", 0.1667, 0.8333, 0.4648], ["Ga", 0.0, 0.0, 0.4648], ["Ga", 0.1667, 0.3333, 0.4648], ["Ga", 0.3333, 0.6667, 0.4648], ["Ga", 0.3333, 0.1667, 0.4648], ["Ga", 0.5, 0.5, 0.4648], ["Ga", 0.6667, 0.8333, 0.4648], ["Ga", 0.5, 0.0, 0.4648], ["Ga", 0.6667, 0.3333, 0.4648], ["Ga", 0.8333, 0.6667, 0.4648], ["Ga", 0.8333, 0.1667, 0.4648], ["N", 0.1667, 0.6667, 0.4518], ["N", 0.3333, 1.0, 0.4518], ["N", 0.1667, 0.1667, 0.4518], ["N", 0.3333, 0.5, 0.4518], ["N", 0.5, 0.8333, 0.4518], ["N", 0.5, 0.3333, 0.4518], ["N", 0.6667, 0.6667, 0.4518], ["N", 0.8333, 1.0, 0.4518], ["N", 0.6667, 0.1667, 0.4518], ["N", 0.8333, 0.5, 0.4518], ["N", 0.0, 0.8333, 0.4518], ["N", 1.0, 0.3333, 0.4518], ["Ga", 0.1667, 0.6667, 0.412], ["Ga", 0.3333, 1.0, 0.412], ["Ga", 0.1667, 0.1667, 0.412], ["Ga", 0.3333, 0.5, 0.412], ["Ga", 0.5, 0.8333, 0.412], ["Ga", 0.5, 0.3333, 0.412], ["Ga", 0.6667, 0.6667, 0.412], ["Ga", 0.8333, 1.0, 0.412], ["Ga", 0.6667, 0.1667, 0.412], ["Ga", 0.8333, 0.5, 0.412], ["Ga", 0.0, 0.8333, 0.412], ["Ga", 1.0, 0.3333, 0.412], ["N", 0.0, 0.5, 0.399], ["N", 0.1667, 0.8333, 0.399], ["N", 0.0, 0.0, 0.399], ["N", 0.1667, 0.3333, 0.399], ["N", 0.3333, 0.6667, 0.399], ["N", 0.3333, 0.1667, 0.399], ["N", 0.5, 0.5, 0.399], ["N", 0.6667, 0.8333, 0.399], ["N", 0.5, 0.0, 0.399], ["N", 0.6667, 0.3333, 0.399], ["N", 0.8333, 0.6667, 0.399], ["N", 0.8333, 0.1667, 0.399], ["Ga", 0.0, 0.5, 0.3592], ["Ga", 0.1667, 0.8333, 0.3592], ["Ga", 0.0, 0.0, 0.3592], ["Ga", 0.1667, 0.3333, 0.3592], ["Ga", 0.3333, 0.6667, 0.3592], ["Ga", 0.3333, 0.1667, 0.3592], ["Ga", 0.5, 0.5, 0.3592], ["Ga", 0.6667, 0.8333, 0.3592], ["Ga", 0.5, 0.0, 0.3592], ["Ga", 0.6667, 0.3333, 0.3592], ["Ga", 0.8333, 0.6667, 0.3592], ["Ga", 0.8333, 0.1667, 0.3592], ["N", 0.1667, 0.6667, 0.3462], ["N", 0.3333, 1.0, 0.3462], ["N", 0.1667, 0.1667, 0.3462], ["N", 0.3333, 0.5, 0.3462], ["N", 0.5, 0.8333, 0.3462], ["N", 0.5, 0.3333, 0.3462], ["N", 0.6667, 0.6667, 0.3462], ["N", 0.8333, 1.0, 0.3462], ["N", 0.6667, 0.1667, 0.3462], ["N", 0.8333, 0.5, 0.3462], ["N", 0.0, 0.8333, 0.3462], ["N", 1.0, 0.3333, 0.3462], ["H", 0.3333, 1.0, 0.3255], ["H", 0.1667, 0.1667, 0.3255], ["H", 0.3333, 0.5, 0.3255], ["H", 0.5, 0.8333, 0.3255], ["H", 0.6667, 0.6667, 0.3255], ["H", 0.6667, 0.1667, 0.3255], ["H", 0.8333, 0.5, 0.3255], ["H", 0.0, 0.8333, 0.3255], ["H", 1.0, 0.3333, 0.3255], ["Ga", 0.9989, 0.4992, 0.9989], ["Ga", 0.1722, 0.8505, 0.0024], ["Ga", 0.0108, 0.9899, 0.9996], ["Ga", 0.1601, 0.3202, 0.9963], ["Ga", 0.3542, 0.6757, 0.9993], ["Ga", 0.3116, 0.1436, 0.0005], ["Ga", 0.4954, 0.4916, 0.0092], ["Ga", 0.6426, 0.816, 0.999], ["Ga", 0.4961, 0.9967, 0.0014], ["Ga", 0.6636, 0.3264, 0.9987], ["Ga", 0.8178, 0.6588, 0.9984], ["Ga", 0.8313, 0.1532, 0.9943], ["N", 0.1748, 0.6728, 0.0092], ["N", 0.3386, 0.0018, 0.0164], ["N", 0.1601, 0.1641, 0.0145], ["N", 0.326, 0.4939, 0.0117], ["N", 0.4999, 0.8385, 0.0165], ["N", 0.4889, 0.3189, 0.0113], ["N", 0.6595, 0.6611, 0.0149], ["N", 0.8303, 0.9843, 0.0088], ["N", 0.6697, 0.1625, 0.0113], ["N", 0.8284, 0.4961, 0.0118], ["N", 0.9898, 0.8171, 0.014], ["N", 0.9967, 0.3278, 0.0102], ["Ga", 0.1678, 0.6677, 0.0519], ["Ga", 0.3347, 0.0003, 0.0548], ["Ga", 0.1658, 0.167, 0.0534], ["Ga", 0.3291, 0.4989, 0.0533], ["Ga", 0.5004, 0.8344, 0.0545], ["Ga", 0.4991, 0.3285, 0.0534], ["Ga", 0.6691, 0.6692, 0.0542], ["Ga", 0.8331, 0.9985, 0.0511], ["Ga", 0.6681, 0.1657, 0.0517], ["Ga", 0.833, 0.5001, 0.052], ["Ga", 0.9981, 0.8314, 0.0534], ["Ga", 0.9989, 0.3314, 0.0512], ["N", 0.0, 0.5, 0.0658], ["N", 0.1667, 0.8333, 0.0658], ["N", 0.0, 0.0, 0.0658], ["N", 0.1667, 0.3333, 0.0658], ["N", 0.3333, 0.6667, 0.0658], ["N", 0.3333, 0.1667, 0.0658], ["N", 0.5, 0.5, 0.0658], ["N", 0.6667, 0.8333, 0.0658], ["N", 0.5, 0.0, 0.0658], ["N", 0.6667, 0.3333, 0.0658], ["N", 0.8333, 0.6667, 0.0658], ["N", 0.8333, 0.1667, 0.0658], ["Ga", 0.0, 0.5, 0.1056], ["Ga", 0.1667, 0.8333, 0.1056], ["Ga", 0.0, 0.0, 0.1056], ["Ga", 0.1667, 0.3333, 0.1056], ["Ga", 0.3333, 0.6667, 0.1056], ["Ga", 0.3333, 0.1667, 0.1056], ["Ga", 0.5, 0.5, 0.1056], ["Ga", 0.6667, 0.8333, 0.1056], ["Ga", 0.5, 0.0, 0.1056], ["Ga", 0.6667, 0.3333, 0.1056], ["Ga", 0.8333, 0.6667, 0.1056], ["Ga", 0.8333, 0.1667, 0.1056], ["N", 0.1667, 0.6667, 0.1186], ["N", 0.3333, 1.0, 0.1186], ["N", 0.1667, 0.1667, 0.1186], ["N", 0.3333, 0.5, 0.1186], ["N", 0.5, 0.8333, 0.1186], ["N", 0.5, 0.3333, 0.1186], ["N", 0.6667, 0.6667, 0.1186], ["N", 0.8333, 1.0, 0.1186], ["N", 0.6667, 0.1667, 0.1186], ["N", 0.8333, 0.5, 0.1186], ["N", 0.0, 0.8333, 0.1186], ["N", 1.0, 0.3333, 0.1186], ["Ga", 0.1667, 0.6667, 0.1584], ["Ga", 0.3333, 1.0, 0.1584], ["Ga", 0.1667, 0.1667, 0.1584], ["Ga", 0.3333, 0.5, 0.1584], ["Ga", 0.5, 0.8333, 0.1584], ["Ga", 0.5, 0.3333, 0.1584], ["Ga", 0.6667, 0.6667, 0.1584], ["Ga", 0.8333, 1.0, 0.1584], ["Ga", 0.6667, 0.1667, 0.1584], ["Ga", 0.8333, 0.5, 0.1584], ["Ga", 0.0, 0.8333, 0.1584], ["Ga", 1.0, 0.3333, 0.1584], ["N", 0.0, 0.5, 0.1714], ["N", 0.1667, 0.8333, 0.1714], ["N", 0.0, 0.0, 0.1714], ["N", 0.1667, 0.3333, 0.1714], ["N", 0.3333, 0.6667, 0.1714], ["N", 0.3333, 0.1667, 0.1714], ["N", 0.5, 0.5, 0.1714], ["N", 0.6667, 0.8333, 0.1714], ["N", 0.5, 0.0, 0.1714], ["N", 0.6667, 0.3333, 0.1714], ["N", 0.8333, 0.6667, 0.1714], ["N", 0.8333, 0.1667, 0.1714], ["Ga", 0.0, 0.5, 0.2112], ["Ga", 0.1667, 0.8333, 0.2112], ["Ga", 0.0, 0.0, 0.2112], ["Ga", 0.1667, 0.3333, 0.2112], ["Ga", 0.3333, 0.6667, 0.2112], ["Ga", 0.3333, 0.1667, 0.2112], ["Ga", 0.5, 0.5, 0.2112], ["Ga", 0.6667, 0.8333, 0.2112], ["Ga", 0.5, 0.0, 0.2112], ["Ga", 0.6667, 0.3333, 0.2112], ["Ga", 0.8333, 0.6667, 0.2112], ["Ga", 0.8333, 0.1667, 0.2112], ["N", 0.1667, 0.6667, 0.2242], ["N", 0.3333, 1.0, 0.2242], ["N", 0.1667, 0.1667, 0.2242], ["N", 0.3333, 0.5, 0.2242], ["N", 0.5, 0.8333, 0.2242], ["N", 0.5, 0.3333, 0.2242], ["N", 0.6667, 0.6667, 0.2242], ["N", 0.8333, 1.0, 0.2242], ["N", 0.6667, 0.1667, 0.2242], ["N", 0.8333, 0.5, 0.2242], ["N", 0.0, 0.8333, 0.2242], ["N", 1.0, 0.3333, 0.2242], ["H", 0.3333, 1.0, 0.245], ["H", 0.1667, 0.1667, 0.245], ["H", 0.3333, 0.5, 0.245], ["H", 0.5, 0.8333, 0.245], ["H", 0.6667, 0.6667, 0.245], ["H", 0.6667, 0.1667, 0.245], ["H", 0.8333, 0.5, 0.245], ["H", 0.0, 0.8333, 0.245], ["H", 1.0, 0.3333, 0.245], ["O", 0.6429, 0.3147, 0.9614], ["Y", 0.3894, 0.0868, 0.6335], ["O", 0.4533, 0.9749, 0.9643], ["N", 0.8276, 0.1364, 0.9553], ["O", 0.2948, 0.5718, 0.9169], ["O", 0.9548, 0.9303, 0.8599], ["Y", 0.9067, 0.8883, 0.8187], ["Y", 0.9731, 0.1721, 0.7571], ["La", 0.4053, 0.3897, 0.7572], ["O", 0.8729, 0.1511, 0.6076], ["Y", 0.8189, 0.4192, 0.871], ["Y", 0.1429, 0.9793, 0.7543], ["La", 0.0261, 0.4208, 0.818], ["O", 0.2548, 0.0345, 0.8982], ["O", 0.8877, 0.604, 0.8992], ["N", 0.8017, 0.3924, 0.8157], ["O", 0.2318, 0.9832, 0.6665], ["O", 0.7221, 0.3745, 0.6068], ["O", 0.4754, 0.4912, 0.6079], ["O", 0.9767, 0.3764, 0.651], ["O", 0.7576, 0.0467, 0.8587], ["La", 0.6729, 0.0433, 0.8142], ["O", 0.4732, 0.9642, 0.7881], ["Y", 0.6341, 0.4657, 0.8158], ["N", 0.5045, 0.7269, 0.9675], ["O", 0.9215, 0.5689, 0.7397], ["N", 0.2697, 0.6436, 0.6593], ["Y", 0.1944, 0.1128, 0.9342], ["La", 0.7705, 0.3563, 0.7627], ["Y", 0.1916, 0.6104, 0.8803], ["La", 0.4674, 0.6265, 0.699], ["N", 0.58, 0.8436, 0.7218], ["Y", 0.4269, 0.6392, 0.629], ["N", 0.1786, 0.3026, 0.9574], ["N", 0.2217, 0.6278, 0.801], ["O", 0.6217, 0.1852, 0.7295], ["N", 0.1263, 0.9585, 0.8], ["La", 0.0079, 0.3449, 0.9363], ["Y", 0.5081, 0.9749, 0.7455], ["La", 0.7938, 0.976, 0.701], ["La", 0.4734, 0.1172, 0.8801], ["N", 0.2012, 0.5032, 0.5996], ["N", 0.8313, 0.7034, 0.6139], ["O", 0.5801, 0.3877, 0.8584], ["N", 0.2251, 0.3026, 0.6674], ["O", 0.1765, 0.2003, 0.7684], ["O", 0.1292, 0.7373, 0.8555], ["Y", 0.6802, 0.8046, 0.7622], ["Y", 0.1424, 0.1074, 0.6899], ["O", 0.9985, 0.1958, 0.7118], ["O", 0.5239, 0.9499, 0.9082], ["La", 0.0233, 0.734, 0.9471], ["O", 0.0037, 0.5165, 0.9609], ["O", 0.5834, 0.7994, 0.6036], ["O", 0.0091, 0.6902, 0.6717], ["La", 0.4002, 0.4985, 0.946], ["Y", 0.6376, 0.1337, 0.9407], ["La", 0.2345, 0.7851, 0.6892], ["Y", 0.9793, 0.1552, 0.8633], ["O", 0.3158, 0.1887, 0.6082], ["O", 0.2575, 0.8611, 0.7382], ["O", 0.5841, 0.3795, 0.7743], ["O", 0.6298, 0.7085, 0.9086], ["Y", 0.0569, 0.8403, 0.8848], ["N", 0.0158, 0.3894, 0.8705], ["Y", 0.1085, 0.3977, 0.6855], ["Y", 0.033, 0.8459, 0.638], ["O", 0.168, 0.8072, 0.6107], ["N", 0.6868, 0.2766, 0.9035], ["N", 0.6056, 0.697, 0.6592], ["N", 0.6623, 0.8172, 0.8101], ["Y", 0.3803, 0.7991, 0.9365], ["La", 0.1553, 0.6144, 0.7552], ["O", 0.0215, 0.0072, 0.61], ["O", 0.5284, 0.0423, 0.6101], ["N", 0.1692, 0.9889, 0.9729], ["La", 0.6772, 0.4674, 0.926], ["N", 0.5644, 0.251, 0.6578], ["Y", 0.201, 0.1857, 0.8131], ["O", 0.1832, 0.7511, 0.9144], ["La", 0.7435, 0.225, 0.6339], ["O", 0.6009, 0.5082, 0.714], ["O", 0.9794, 0.1441, 0.8165], ["O", 0.3854, 0.6266, 0.8561], ["La", 0.2706, 0.8548, 0.8178], ["O", 0.994, 0.3692, 0.7687], ["La", 0.6462, 0.5022, 0.6357], ["Y", 0.7666, 0.84, 0.9396], ["O", 0.2073, 0.2355, 0.8566], ["O", 0.9406, 0.9512, 0.6684], ["La", 0.7789, 0.8911, 0.6277], ["O", 0.7473, 0.0398, 0.7646], ["N", 0.6907, 0.6974, 0.8073], ["O", 0.9856, 0.9208, 0.9234], ["O", 0.4747, 0.9658, 0.8468], ["La", 0.5125, 0.2666, 0.7013], ["La", 0.3965, 0.4232, 0.8727], ["La", 0.85, 0.6719, 0.71], ["O", 0.2897, 0.1507, 0.7236], ["La", 0.5883, 0.8385, 0.8741], ["O", 0.4165, 0.3425, 0.9159], ["La", 0.1463, 0.2515, 0.623], ["Y", 0.424, 0.6257, 0.8091], ["N", 0.9051, 0.8902, 0.7356], ["Y", 0.0992, 0.5801, 0.6306], ["N", 0.7926, 0.6733, 0.9599], ["O", 0.4609, 0.6161, 0.7638], ["O", 0.2256, 0.5678, 0.715], ["O", 0.392, 0.4063, 0.8092]]}, "structure_after_r2scan": {"lattice_angstrom": [[9.567, 5.524, 0.0], [-9.567, 5.524, 0.0], [0.0, 0.0, 49.185]], "sites_fractional": [["Ga", 0.0123, 0.5027, 0.569], ["Ga", 0.1669, 0.8337, 0.5724], ["Ga", 0.0002, 0.0014, 0.5723], ["Ga", 0.168, 0.3604, 0.5666], ["Ga", 0.3159, 0.6557, 0.5686], ["Ga", 0.3328, 0.1736, 0.5712], ["Ga", 0.4956, 0.4994, 0.57], ["Ga", 0.6491, 0.825, 0.5687], ["Ga", 0.5017, 0.0053, 0.5726], ["Ga", 0.6783, 0.3399, 0.5704], ["Ga", 0.8356, 0.6742, 0.576], ["Ga", 0.8365, 0.1621, 0.5707], ["N", 0.1643, 0.6743, 0.5553], ["N", 0.332, 0.0043, 0.5592], ["N", 0.164, 0.1787, 0.5593], ["N", 0.3408, 0.5072, 0.5539], ["N", 0.4856, 0.8323, 0.5572], ["N", 0.505, 0.3355, 0.5583], ["N", 0.6659, 0.6648, 0.5583], ["N", 0.8276, 0.9908, 0.5582], ["N", 0.6709, 0.1679, 0.558], ["N", 0.8438, 0.5112, 0.5588], ["N", 0.0024, 0.8376, 0.5591], ["N", 0.9916, 0.3305, 0.555], ["Ga", 0.1664, 0.6684, 0.5166], ["Ga", 0.333, 0.9997, 0.5188], ["Ga", 0.1659, 0.1675, 0.5184], ["Ga", 0.3353, 0.5013, 0.5156], ["Ga", 0.4975, 0.8337, 0.5177], ["Ga", 0.5009, 0.3336, 0.5182], ["Ga", 0.6676, 0.666, 0.5184], ["Ga", 0.8331, 0.9987, 0.5181], ["Ga", 0.6672, 0.1667, 0.5183], ["Ga", 0.8354, 0.503, 0.5186], ["Ga", 0.9999, 0.8328, 0.519], ["Ga", 0.9978, 0.3326, 0.5162], ["N", 0.0, 0.5, 0.5046], ["N", 0.1667, 0.8333, 0.5046], ["N", 0.0, 0.0, 0.5046], ["N", 0.1667, 0.3333, 0.5046], ["N", 0.3333, 0.6667, 0.5046], ["N", 0.3333, 0.1667, 0.5046], ["N", 0.5, 0.5, 0.5046], ["N", 0.6667, 0.8333, 0.5046], ["N", 0.5, 0.0, 0.5046], ["N", 0.6667, 0.3333, 0.5046], ["N", 0.8333, 0.6667, 0.5046], ["N", 0.8333, 0.1667, 0.5046], ["Ga", 0.0, 0.5, 0.4648], ["Ga", 0.1667, 0.8333, 0.4648], ["Ga", 0.0, 0.0, 0.4648], ["Ga", 0.1667, 0.3333, 0.4648], ["Ga", 0.3333, 0.6667, 0.4648], ["Ga", 0.3333, 0.1667, 0.4648], ["Ga", 0.5, 0.5, 0.4648], ["Ga", 0.6667, 0.8333, 0.4648], ["Ga", 0.5, 0.0, 0.4648], ["Ga", 0.6667, 0.3333, 0.4648], ["Ga", 0.8333, 0.6667, 0.4648], ["Ga", 0.8333, 0.1667, 0.4648], ["N", 0.1667, 0.6667, 0.4518], ["N", 0.3333, 1.0, 0.4518], ["N", 0.1667, 0.1667, 0.4518], ["N", 0.3333, 0.5, 0.4518], ["N", 0.5, 0.8333, 0.4518], ["N", 0.5, 0.3333, 0.4518], ["N", 0.6667, 0.6667, 0.4518], ["N", 0.8333, 1.0, 0.4518], ["N", 0.6667, 0.1667, 0.4518], ["N", 0.8333, 0.5, 0.4518], ["N", 0.0, 0.8333, 0.4518], ["N", 1.0, 0.3333, 0.4518], ["Ga", 0.1667, 0.6667, 0.412], ["Ga", 0.3333, 1.0, 0.412], ["Ga", 0.1667, 0.1667, 0.412], ["Ga", 0.3333, 0.5, 0.412], ["Ga", 0.5, 0.8333, 0.412], ["Ga", 0.5, 0.3333, 0.412], ["Ga", 0.6667, 0.6667, 0.412], ["Ga", 0.8333, 1.0, 0.412], ["Ga", 0.6667, 0.1667, 0.412], ["Ga", 0.8333, 0.5, 0.412], ["Ga", 0.0, 0.8333, 0.412], ["Ga", 1.0, 0.3333, 0.412], ["N", 0.0, 0.5, 0.399], ["N", 0.1667, 0.8333, 0.399], ["N", 0.0, 0.0, 0.399], ["N", 0.1667, 0.3333, 0.399], ["N", 0.3333, 0.6667, 0.399], ["N", 0.3333, 0.1667, 0.399], ["N", 0.5, 0.5, 0.399], ["N", 0.6667, 0.8333, 0.399], ["N", 0.5, 0.0, 0.399], ["N", 0.6667, 0.3333, 0.399], ["N", 0.8333, 0.6667, 0.399], ["N", 0.8333, 0.1667, 0.399], ["Ga", 0.0, 0.5, 0.3592], ["Ga", 0.1667, 0.8333, 0.3592], ["Ga", 0.0, 0.0, 0.3592], ["Ga", 0.1667, 0.3333, 0.3592], ["Ga", 0.3333, 0.6667, 0.3592], ["Ga", 0.3333, 0.1667, 0.3592], ["Ga", 0.5, 0.5, 0.3592], ["Ga", 0.6667, 0.8333, 0.3592], ["Ga", 0.5, 0.0, 0.3592], ["Ga", 0.6667, 0.3333, 0.3592], ["Ga", 0.8333, 0.6667, 0.3592], ["Ga", 0.8333, 0.1667, 0.3592], ["N", 0.1667, 0.6667, 0.3462], ["N", 0.3333, 1.0, 0.3462], ["N", 0.1667, 0.1667, 0.3462], ["N", 0.3333, 0.5, 0.3462], ["N", 0.5, 0.8333, 0.3462], ["N", 0.5, 0.3333, 0.3462], ["N", 0.6667, 0.6667, 0.3462], ["N", 0.8333, 1.0, 0.3462], ["N", 0.6667, 0.1667, 0.3462], ["N", 0.8333, 0.5, 0.3462], ["N", 0.0, 0.8333, 0.3462], ["N", 1.0, 0.3333, 0.3462], ["H", 0.3333, 1.0, 0.3255], ["H", 0.1667, 0.1667, 0.3255], ["H", 0.3333, 0.5, 0.3255], ["H", 0.5, 0.8333, 0.3255], ["H", 0.6667, 0.6667, 0.3255], ["H", 0.6667, 0.1667, 0.3255], ["H", 0.8333, 0.5, 0.3255], ["H", 0.0, 0.8333, 0.3255], ["H", 1.0, 0.3333, 0.3255], ["Ga", 0.002, 0.4997, 0.9986], ["Ga", 0.1754, 0.8525, 0.002], ["Ga", 0.0155, 0.993, 0.9993], ["Ga", 0.1661, 0.3236, 0.9959], ["Ga", 0.3563, 0.6775, 0.9989], ["Ga", 0.3154, 0.1463, 0.0001], ["Ga", 0.4985, 0.4944, 0.0088], ["Ga", 0.6448, 0.8178, 0.9989], ["Ga", 0.4997, 0.9997, 0.0016], ["Ga", 0.6677, 0.3301, 0.9987], ["Ga", 0.8244, 0.6638, 0.9981], ["Ga", 0.8372, 0.1553, 0.9943], ["N", 0.1763, 0.6737, 0.0094], ["N", 0.3416, 0.0041, 0.0164], ["N", 0.1638, 0.1667, 0.0144], ["N", 0.3295, 0.4965, 0.0121], ["N", 0.5022, 0.8406, 0.0165], ["N", 0.493, 0.3219, 0.0115], ["N", 0.6635, 0.6633, 0.0145], ["N", 0.8332, 0.9856, 0.009], ["N", 0.674, 0.1656, 0.0113], ["N", 0.8328, 0.4992, 0.0118], ["N", 0.9948, 0.8214, 0.0143], ["N", 0.0011, 0.3296, 0.0102], ["Ga", 0.1681, 0.6679, 0.0515], ["Ga", 0.3348, 0.0004, 0.0546], ["Ga", 0.166, 0.1673, 0.0532], ["Ga", 0.3292, 0.499, 0.053], ["Ga", 0.5004, 0.8346, 0.0544], ["Ga", 0.4991, 0.3286, 0.0531], ["Ga", 0.6694, 0.6693, 0.0539], ["Ga", 0.8334, 0.9983, 0.0508], ["Ga", 0.6687, 0.1661, 0.0516], ["Ga", 0.8337, 0.5006, 0.0518], ["Ga", 0.9986, 0.8318, 0.0532], ["Ga", 0.9995, 0.3317, 0.0509], ["N", 0.0, 0.5, 0.0658], ["N", 0.1667, 0.8333, 0.0658], ["N", 0.0, 0.0, 0.0658], ["N", 0.1667, 0.3333, 0.0658], ["N", 0.3333, 0.6667, 0.0658], ["N", 0.3333, 0.1667, 0.0658], ["N", 0.5, 0.5, 0.0658], ["N", 0.6667, 0.8333, 0.0658], ["N", 0.5, 0.0, 0.0658], ["N", 0.6667, 0.3333, 0.0658], ["N", 0.8333, 0.6667, 0.0658], ["N", 0.8333, 0.1667, 0.0658], ["Ga", 0.0, 0.5, 0.1056], ["Ga", 0.1667, 0.8333, 0.1056], ["Ga", 0.0, 0.0, 0.1056], ["Ga", 0.1667, 0.3333, 0.1056], ["Ga", 0.3333, 0.6667, 0.1056], ["Ga", 0.3333, 0.1667, 0.1056], ["Ga", 0.5, 0.5, 0.1056], ["Ga", 0.6667, 0.8333, 0.1056], ["Ga", 0.5, 0.0, 0.1056], ["Ga", 0.6667, 0.3333, 0.1056], ["Ga", 0.8333, 0.6667, 0.1056], ["Ga", 0.8333, 0.1667, 0.1056], ["N", 0.1667, 0.6667, 0.1186], ["N", 0.3333, 1.0, 0.1186], ["N", 0.1667, 0.1667, 0.1186], ["N", 0.3333, 0.5, 0.1186], ["N", 0.5, 0.8333, 0.1186], ["N", 0.5, 0.3333, 0.1186], ["N", 0.6667, 0.6667, 0.1186], ["N", 0.8333, 1.0, 0.1186], ["N", 0.6667, 0.1667, 0.1186], ["N", 0.8333, 0.5, 0.1186], ["N", 0.0, 0.8333, 0.1186], ["N", 1.0, 0.3333, 0.1186], ["Ga", 0.1667, 0.6667, 0.1584], ["Ga", 0.3333, 1.0, 0.1584], ["Ga", 0.1667, 0.1667, 0.1584], ["Ga", 0.3333, 0.5, 0.1584], ["Ga", 0.5, 0.8333, 0.1584], ["Ga", 0.5, 0.3333, 0.1584], ["Ga", 0.6667, 0.6667, 0.1584], ["Ga", 0.8333, 1.0, 0.1584], ["Ga", 0.6667, 0.1667, 0.1584], ["Ga", 0.8333, 0.5, 0.1584], ["Ga", 0.0, 0.8333, 0.1584], ["Ga", 1.0, 0.3333, 0.1584], ["N", 0.0, 0.5, 0.1714], ["N", 0.1667, 0.8333, 0.1714], ["N", 0.0, 0.0, 0.1714], ["N", 0.1667, 0.3333, 0.1714], ["N", 0.3333, 0.6667, 0.1714], ["N", 0.3333, 0.1667, 0.1714], ["N", 0.5, 0.5, 0.1714], ["N", 0.6667, 0.8333, 0.1714], ["N", 0.5, 0.0, 0.1714], ["N", 0.6667, 0.3333, 0.1714], ["N", 0.8333, 0.6667, 0.1714], ["N", 0.8333, 0.1667, 0.1714], ["Ga", 0.0, 0.5, 0.2112], ["Ga", 0.1667, 0.8333, 0.2112], ["Ga", 0.0, 0.0, 0.2112], ["Ga", 0.1667, 0.3333, 0.2112], ["Ga", 0.3333, 0.6667, 0.2112], ["Ga", 0.3333, 0.1667, 0.2112], ["Ga", 0.5, 0.5, 0.2112], ["Ga", 0.6667, 0.8333, 0.2112], ["Ga", 0.5, 0.0, 0.2112], ["Ga", 0.6667, 0.3333, 0.2112], ["Ga", 0.8333, 0.6667, 0.2112], ["Ga", 0.8333, 0.1667, 0.2112], ["N", 0.1667, 0.6667, 0.2242], ["N", 0.3333, 1.0, 0.2242], ["N", 0.1667, 0.1667, 0.2242], ["N", 0.3333, 0.5, 0.2242], ["N", 0.5, 0.8333, 0.2242], ["N", 0.5, 0.3333, 0.2242], ["N", 0.6667, 0.6667, 0.2242], ["N", 0.8333, 1.0, 0.2242], ["N", 0.6667, 0.1667, 0.2242], ["N", 0.8333, 0.5, 0.2242], ["N", 0.0, 0.8333, 0.2242], ["N", 1.0, 0.3333, 0.2242], ["H", 0.3333, 1.0, 0.245], ["H", 0.1667, 0.1667, 0.245], ["H", 0.3333, 0.5, 0.245], ["H", 0.5, 0.8333, 0.245], ["H", 0.6667, 0.6667, 0.245], ["H", 0.6667, 0.1667, 0.245], ["H", 0.8333, 0.5, 0.245], ["H", 0.0, 0.8333, 0.245], ["H", 1.0, 0.3333, 0.245], ["O", 0.6496, 0.3225, 0.9616], ["Y", 0.3928, 0.0841, 0.6347], ["O", 0.4656, 0.9835, 0.9645], ["N", 0.838, 0.1361, 0.9553], ["O", 0.3183, 0.588, 0.9167], ["O", 0.9908, 0.9435, 0.8593], ["Y", 0.9458, 0.8948, 0.8182], ["Y", 0.007, 0.1744, 0.7588], ["La", 0.4422, 0.4056, 0.7575], ["O", 0.8773, 0.1581, 0.6072], ["Y", 0.8481, 0.4263, 0.8713], ["Y", 0.1839, 0.9913, 0.7556], ["La", 0.0566, 0.429, 0.8181], ["O", 0.2786, 0.0424, 0.8998], ["O", 0.9091, 0.6135, 0.8996], ["N", 0.8375, 0.4053, 0.8176], ["O", 0.2299, 0.9782, 0.6665], ["O", 0.7213, 0.3687, 0.607], ["O", 0.4474, 0.4835, 0.607], ["O", 0.9714, 0.3693, 0.6546], ["O", 0.7902, 0.0593, 0.8596], ["La", 0.7091, 0.0517, 0.8142], ["O", 0.5044, 0.9522, 0.7891], ["Y", 0.6692, 0.4766, 0.8159], ["N", 0.5067, 0.7274, 0.9684], ["O", 0.9539, 0.5721, 0.7362], ["N", 0.2588, 0.6283, 0.6611], ["Y", 0.2071, 0.1157, 0.9343], ["La", 0.8045, 0.3655, 0.761], ["Y", 0.2173, 0.6173, 0.8802], ["La", 0.496, 0.6347, 0.7002], ["N", 0.6211, 0.8514, 0.7232], ["Y", 0.4198, 0.6417, 0.6293], ["N", 0.1922, 0.3098, 0.9572], ["N", 0.2498, 0.6326, 0.8004], ["O", 0.6559, 0.1827, 0.7296], ["N", 0.1721, 0.9725, 0.8017], ["La", 0.0182, 0.3458, 0.9345], ["Y", 0.5352, 0.9725, 0.7464], ["La", 0.803, 0.0153, 0.7005], ["La", 0.4982, 0.1354, 0.8799], ["N", 0.1739, 0.5047, 0.5974], ["N", 0.8282, 0.6962, 0.6147], ["O", 0.6087, 0.3917, 0.8583], ["N", 0.2166, 0.2861, 0.6661], ["O", 0.2166, 0.2142, 0.7693], ["O", 0.1514, 0.742, 0.8558], ["Y", 0.7248, 0.82, 0.7626], ["Y", 0.1499, 0.1019, 0.6914], ["O", 0.0213, 0.2017, 0.714], ["O", 0.5433, 0.9634, 0.909], ["La", 0.0333, 0.731, 0.9459], ["O", 0.0073, 0.5118, 0.9606], ["O", 0.5872, 0.8017, 0.6046], ["O", 0.021, 0.6891, 0.67], ["La", 0.4148, 0.5069, 0.945], ["Y", 0.6511, 0.143, 0.9411], ["La", 0.2485, 0.7924, 0.6885], ["Y", 0.0117, 0.1608, 0.8631], ["O", 0.3183, 0.1828, 0.6085], ["O", 0.2928, 0.8644, 0.7382], ["O", 0.613, 0.3789, 0.7753], ["O", 0.6517, 0.7272, 0.9093], ["Y", 0.0841, 0.849, 0.8847], ["N", 0.043, 0.3944, 0.8735], ["Y", 0.1255, 0.3995, 0.6861], ["Y", 0.035, 0.8441, 0.6376], ["O", 0.1653, 0.8018, 0.6106], ["N", 0.7138, 0.2887, 0.9045], ["N", 0.5923, 0.6718, 0.6568], ["N", 0.7043, 0.8294, 0.8111], ["Y", 0.3969, 0.8094, 0.9364], ["La", 0.1879, 0.6152, 0.7544], ["O", 0.0171, 0.0034, 0.6108], ["O", 0.5248, 0.0407, 0.6095], ["N", 0.1742, 0.9921, 0.9732], ["La", 0.695, 0.476, 0.9251], ["N", 0.5665, 0.2576, 0.6582], ["Y", 0.2381, 0.197, 0.8135], ["O", 0.1995, 0.7559, 0.9146], ["La", 0.7443, 0.218, 0.6349], ["O", 0.6291, 0.5191, 0.716], ["O", 0.0132, 0.1491, 0.8166], ["O", 0.4139, 0.6436, 0.8559], ["La", 0.3018, 0.8595, 0.8184], ["O", 0.02, 0.3721, 0.7698], ["La", 0.6256, 0.4854, 0.6336], ["Y", 0.7908, 0.8567, 0.9396], ["O", 0.2409, 0.2458, 0.8571], ["O", 0.9351, 0.9314, 0.6742], ["La", 0.7717, 0.8757, 0.6313], ["O", 0.7796, 0.0501, 0.7657], ["N", 0.7203, 0.7052, 0.8109], ["O", 0.0031, 0.9317, 0.9225], ["O", 0.5051, 0.9839, 0.8476], ["La", 0.5402, 0.2685, 0.7025], ["La", 0.4295, 0.4396, 0.8704], ["La", 0.8772, 0.6921, 0.7103], ["O", 0.3155, 0.1559, 0.7225], ["La", 0.6118, 0.8557, 0.8748], ["O", 0.444, 0.3602, 0.9144], ["La", 0.1474, 0.2488, 0.6227], ["Y", 0.4618, 0.6429, 0.8089], ["N", 0.9527, 0.9028, 0.7424], ["Y", 0.0812, 0.5716, 0.6343], ["N", 0.8063, 0.6838, 0.9599], ["O", 0.5012, 0.6297, 0.765], ["O", 0.2639, 0.5454, 0.7179], ["O", 0.428, 0.4219, 0.8116]]}, "definitions": "The barrier for holes is the channel's valence edge less the insulator's, and that for electrons is the insulator's conduction edge less the channel's. By our own rule, the glass's valence edge passes over one filled level for every 20 anions, which in oxides usually puts it 0.2 to 0.7 eV under the highest, and with nitrogen can put it further. Its conduction edge passes over up to as many empty levels that are spread over fewer than ten atoms.", "run_times": ["r²SCAN and HSE06 on the channel's crystal (4 atoms): 11 s on 16 vCPUs (Intel Xeon).", "melt, quench and vibrations of the glass with PET-MAD, 6 runs (97 atoms): 1,298 to 1,517 s each on 4 vCPUs (AMD EPYC).", "r²SCAN relaxation of the glass in the DFT code, 6 runs (97 atoms): 218 to 1,048 s each on 16 vCPUs (AMD EPYC, Intel Xeon).", "levels of the glass in the DFT code, once with HSE06 and twice with dielectric-dependent PBE0, 6 runs (97 atoms): 359 to 1,038 s each on 16 vCPUs (Intel Xeon).", "melt and quench of the insulator on the channel with PET-MAD, 10 runs (277 atoms): 1,206 to 1,757 s each on 16 vCPUs (AMD EPYC).", "r²SCAN relaxation of the stack in the DFT code, 10 runs (367 atoms): 575 to 2,028 s each on 16 vCPUs (AMD EPYC, Intel Xeon)."]}